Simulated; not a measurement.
{"material": "amorphous SiO₂/largely crystalline HfO₂ with an oxide layer of 50% La and 50% Sr", "family": "dipole layers between amorphous silica and largely crystalline hafnia", "design": {"dopant": "La", "codopant": "Sr", "share": 50}, "added_cations_1e14_per_cm2": {"La": 3.63, "Sr": 3.63}, "method": "Learned potentials made this structure. NEP89 quenched the two films, and PET-MAD relaxed them, and then, with every mass set to 25 u, melted the middle of the stack at 5000 K, held it at 3200 K for 4.5 ps, cooled it to 1400 K in 9 ps and then to 100 K, and relaxed it. r²SCAN at 500 eV (PAW, Γ point, dipole correction) then relaxed it for up to 12 steps, towards 0.12 eV/Å. Atoms tagged 0 stayed where the potentials put them, and those tagged 2 moved as one body. The undoped stacks' and crystalline oxides' values were calculated beforehand in the DFT code, with the same PAW files. A threshold shift is the vacuum step of a blank, which is the same stack with a layer of HfO₂, less this stack's.", "check_against_measurements": "This method missed its check: for six elements, differences between mean shifts were 0.32 V off, where 0.25 was allowed and predicting no change gives 0.44. That supports a large change's direction, and not its size. The other quantities are unchecked. Measured with Sr alone, in other stacks: the most negative of five caps of unknown dose (Kirsch et al., Applied Physics Letters, 2008), whose shifts were 0.25 to 0.6 V in size (Sivasubramani et al., VLSI Symposium 2007).", "limits": "There is no silicon channel, gate metal or fixed charge, and the layer was put at the interface by hand. The potentials have no explicit long-range electrostatics. PET-MAD's energies favour large dipoles more than r²SCAN's do, so it probably exaggerates differences between layers. The slab's free faces can set its gap. The melt's height is fixed by an assumed volume for each oxide, which the added thickness mostly repeats.", "note": "This is one small glass. Its step scatters from glass to glass by 0.6 to 1.2 V, depending on the layer, so only the mean of many is a prediction. A state's shares are as the DFT code divides it among the atoms, and another division would give other shares.", "zero_of_the_shifts": "The blank only adds HfO₂ to HfO₂, which should shift nothing, yet its vacuum step lies 0.26 ± 0.05 V from that of the stack with no layer, for an unknown cause. So the zero of these shifts is unsure by about that much, and those from the blank were mostly more negative than the measured ones.", "threshold_shift_of_all_cells_V": {"mean": -0.976, "standard_error": 0.083, "cells": 127, "mean_from_the_stack_with_no_layer": -0.716}, "r2SCAN": {"vacuum_step_hafnia_less_silica_eV": 0.245, "slab_gap_eV": 3.832, "highest_filled_state_shares": {"O": 0.95, "Si": 0.0, "Hf": 0.05, "La": 0.0, "Sr": 0.0}, "lowest_empty_state_shares": {"O": 0.57, "Si": 0.1, "Hf": 0.03, "La": 0.27, "Sr": 0.03}, "threshold_shift_V": -1.867, "largest_force_left_eV_per_angstrom": 0.089, "dopants": {"La": {"effective_coordination_number": 5.49, "oxygen_bond_angstrom": 2.426, "share_of_its_oxygens_on_Si": 0.61, "share_of_its_oxygens_on_Hf": 0.44}, "Sr": {"effective_coordination_number": 4.9, "oxygen_bond_angstrom": 2.504, "share_of_its_oxygens_on_Si": 0.67, "share_of_its_oxygens_on_Hf": 0.5}}, "Si_O_Si_bridges": 40, "oxygens_on_one_Si": 16, "O_O_bonds": 0}, "structure_from_the_learned_potentials": {"cell_angstrom": [10.5, 10.5, 29.0], "elements": "O Si O Si O O O Si Si Si Si O O O O O O O Si O O O O O O O O Si Si O O O Si Si Si Si O O O O O Si O Si Si O O Si O O O Si Si Si O O Si O O O O O O O O O O Si Si O O Si O O O O Hf O Hf O Hf O O O O O O O Hf O O O O Hf O Hf Hf Hf Hf Hf O O O O O O O O Hf Hf O O O O O O O O Hf Hf O O Hf O Hf O O Hf O Hf O Hf O O Hf O Hf O Hf Hf O Hf O O O La O La O O Sr La Sr O Sr Sr O O La O O O", "tags": "111000110111011110001100110111010010110011110001111000000001000001000001122112111111121221121221221122221211112111222112122222222112112122121122111111111111111111", "positions_angstrom": [[9.035, 7.081, 11.549], [7.161, 0.873, 15.565], [6.685, 2.599, 9.857], [8.991, 2.382, 6.28], [5.299, 9.043, 7.179], [9.316, 6.219, 5.194], [1.404, 9.325, 16.062], [9.486, 1.539, 11.193], [4.609, 7.704, 7.762], [2.199, 2.2, 13.963], [6.777, 2.348, 11.505], [2.836, 1.604, 10.574], [9.418, 9.768, 7.541], [0.366, 2.301, 10.899], [6.94, 5.661, 9.645], [3.251, 2.69, 15.151], [4.28, 5.231, 9.509], [3.86, 3.095, 8.067], [1.38, 1.75, 6.639], [6.755, 5.609, 5.186], [2.282, 3.167, 12.579], [4.979, 7.652, 9.352], [10.026, 8.776, 5.193], [5.055, 3.831, 5.928], [6.526, 6.534, 14.062], [8.746, 0.98, 9.808], [8.08, 2.36, 7.634], [5.448, 6.212, 10.04], [10.272, 6.193, 10.947], [1.109, 8.85, 12.304], [10.437, 7.407, 7.392], [8.42, 2.601, 11.813], [5.292, 5.45, 5.86], [2.692, 6.386, 6.211], [2.536, 0.648, 9.301], [8.342, 5.941, 8.82], [5.497, 6.532, 11.625], [9.67, 5.488, 9.582], [0.071, 2.704, 6.552], [8.96, 0.892, 5.575], [2.113, 4.021, 9.85], [1.882, 2.874, 11.008], [1.139, 7.069, 10.505], [1.005, 8.708, 10.728], [9.948, 10.167, 6.043], [8.339, 5.241, 7.379], [8.464, 3.611, 5.361], [7.511, 1.58, 8.909], [9.581, 0.209, 12.076], [1.9, 9.756, 9.863], [6.134, 3.447, 12.445], [4.161, 2.634, 6.545], [5.199, 0.071, 7.694], [8.218, 5.172, 5.76], [0.951, 0.298, 6.041], [2.693, 2.35, 5.873], [10.4, 7.28, 5.761], [2.547, 5.174, 7.304], [3.906, 0.121, 8.672], [10.075, 8.894, 9.856], [8.208, 7.57, 8.66], [5.4, 6.366, 7.227], [3.919, 6.022, 5.177], [6.625, 0.3, 8.402], [1.715, 1.569, 8.202], [0.171, 5.122, 12.043], [4.995, 1.237, 6.568], [9.597, 8.398, 8.391], [3.162, 4.442, 8.632], [3.12, 7.67, 7.105], [1.366, 6.71, 5.359], [5.1, 6.69, 13.246], [3.154, 6.183, 19.109], [1.778, 9.767, 23.819], [1.779, 6.27, 23.823], [8.449, 3.096, 18.97], [9.831, 4.576, 19.571], [1.776, 2.767, 23.82], [9.822, 6.3, 16.211], [7.619, 6.81, 16.643], [0.945, 9.832, 17.891], [0.251, 6.296, 20.205], [0.156, 2.758, 20.154], [2.028, 1.022, 17.744], [5.838, 1.166, 14.671], [4.183, 4.52, 21.81], [5.488, 2.943, 20.157], [9.432, 4.525, 21.808], [2.929, 8.018, 23.395], [5.249, 9.576, 20.117], [8.345, 6.018, 19.435], [9.436, 8.017, 21.81], [10.354, 7.87, 17.832], [2.925, 1.018, 23.392], [6.704, 1.02, 22.006], [9.488, 7.838, 19.637], [0.343, 9.768, 22.29], [5.594, 6.269, 22.294], [3.945, 7.968, 19.733], [6.724, 6.557, 18.41], [9.429, 1.024, 21.807], [1.458, 4.52, 22.005], [9.469, 9.772, 23.758], [9.467, 2.772, 23.759], [5.171, 7.982, 17.99], [9.471, 6.269, 23.765], [5.94, 4.644, 18.153], [5.481, 6.347, 20.162], [9.381, 1.209, 19.641], [3.491, 1.962, 17.095], [6.708, 4.521, 22.004], [8.66, 0.823, 14.97], [7.646, 8.455, 18.983], [2.486, 8.886, 18.807], [4.179, 1.019, 21.809], [7.03, 6.269, 23.822], [4.22, 9.77, 23.767], [10.336, 9.779, 19.966], [7.394, 8.157, 15.061], [8.175, 1.02, 23.391], [6.971, 9.16, 13.373], [4.22, 6.267, 23.763], [8.179, 8.018, 23.394], [1.463, 8.019, 22.004], [2.925, 4.517, 23.394], [7.027, 2.771, 23.821], [6.71, 8.018, 22.005], [5.59, 2.77, 22.293], [7.029, 9.768, 23.82], [6.236, 9.826, 18.439], [6.386, 0.775, 11.652], [5.591, 9.768, 22.294], [7.426, 0.79, 19.204], [2.584, 0.679, 13.566], [0.34, 2.77, 22.29], [9.941, 0.792, 17.798], [8.177, 4.52, 23.393], [1.454, 1.019, 22.003], [6.563, 2.602, 18.526], [0.342, 6.27, 22.294], [10.269, 4.81, 17.64], [4.333, 4.632, 19.611], [4.185, 8.025, 21.812], [4.217, 2.769, 23.762], [1.075, 6.277, 15.407], [9.679, 2.796, 16.242], [6.896, 9.866, 16.308], [4.751, 10.364, 13.098], [7.222, 2.251, 16.526], [4.137, 5.518, 13.757], [1.934, 6.323, 13.19], [7.926, 9.176, 11.36], [5.483, 3.755, 14.683], [3.474, 3.536, 18.164], [8.317, 4.986, 12.873], [2.636, 7.189, 16.866], [5.169, 1.1, 17.802], [9.04, 4.754, 15.173], [0.264, 10.086, 14.193], [4.332, 8.099, 13.474], [0.707, 2.119, 14.575], [9.289, 7.967, 14.868]]}, "structure_after_r2SCAN": {"cell_angstrom": [10.5, 10.5, 29.0], "elements": "O Si O Si O O O Si Si Si Si O O O O O O O Si O O O O O O O O Si Si O O O Si Si Si Si O O O O O Si O Si Si O O Si O O O Si Si Si O O Si O O O O O O O O O O Si Si O O Si O O O O Hf O Hf O Hf O O O O O O O Hf O O O O Hf O Hf Hf Hf Hf Hf O O O O O O O O Hf Hf O O O O O O O O Hf Hf O O Hf O Hf O O Hf O Hf O Hf O O Hf O Hf O Hf Hf O Hf O O O La O La O O Sr La Sr O Sr Sr O O La O O O", "tags": "111000110111011110001100110111010010110011110001111000000001000001000001122112111111121221121221221122221211112111222112122222222112112122121122111111111111111111", "positions_angstrom": [[9.012, 7.099, 11.456], [7.031, 0.901, 15.352], [6.653, 2.633, 9.804], [8.991, 2.382, 6.28], [5.299, 9.043, 7.179], [9.316, 6.219, 5.194], [1.365, 9.358, 15.934], [9.455, 1.566, 11.155], [4.609, 7.704, 7.762], [2.111, 2.233, 13.897], [6.725, 2.367, 11.451], [2.813, 1.614, 10.562], [9.418, 9.768, 7.541], [0.334, 2.318, 10.842], [6.937, 5.655, 9.631], [3.133, 2.739, 15.086], [4.281, 5.227, 9.487], [3.86, 3.095, 8.067], [1.38, 1.75, 6.639], [6.755, 5.609, 5.186], [2.231, 3.21, 12.532], [4.972, 7.647, 9.35], [10.026, 8.776, 5.193], [5.055, 3.831, 5.928], [6.415, 6.557, 14.022], [8.729, 0.997, 9.773], [8.08, 2.36, 7.634], [5.445, 6.198, 10.026], [10.255, 6.188, 10.91], [1.094, 8.847, 12.272], [10.437, 7.407, 7.392], [8.37, 2.611, 11.769], [5.292, 5.45, 5.86], [2.692, 6.386, 6.211], [2.53, 0.647, 9.298], [8.342, 5.941, 8.82], [5.477, 6.485, 11.601], [9.675, 5.466, 9.546], [0.071, 2.704, 6.552], [8.96, 0.892, 5.575], [2.094, 4.028, 9.818], [1.845, 2.889, 10.977], [1.118, 7.069, 10.458], [0.996, 8.706, 10.703], [9.948, 10.167, 6.043], [8.339, 5.241, 7.379], [8.464, 3.611, 5.361], [7.49, 1.593, 8.9], [9.562, 0.222, 12.01], [1.92, 9.743, 9.848], [6.076, 3.486, 12.36], [4.161, 2.634, 6.545], [5.199, 0.071, 7.694], [8.218, 5.172, 5.76], [0.951, 0.298, 6.041], [2.693, 2.35, 5.873], [10.4, 7.28, 5.761], [2.547, 5.174, 7.304], [3.906, 0.121, 8.672], [10.087, 8.923, 9.829], [8.208, 7.57, 8.66], [5.4, 6.366, 7.227], [3.919, 6.022, 5.177], [6.625, 0.3, 8.402], [1.715, 1.569, 8.202], [0.126, 5.121, 12.008], [4.995, 1.237, 6.568], [9.597, 8.398, 8.391], [3.162, 4.442, 8.632], [3.12, 7.67, 7.105], [1.366, 6.71, 5.359], [5.008, 6.682, 13.196], [3.044, 6.234, 18.886], [1.626, 9.816, 23.602], [1.627, 6.318, 23.606], [8.346, 3.138, 18.67], [9.694, 4.623, 19.368], [1.624, 2.816, 23.603], [9.74, 6.357, 16.067], [7.545, 6.862, 16.481], [0.814, 9.839, 17.748], [0.099, 6.343, 19.987], [0.007, 2.806, 19.936], [1.893, 1.026, 17.705], [5.71, 1.153, 14.448], [4.031, 4.568, 21.593], [5.385, 3.009, 19.939], [9.281, 4.574, 21.592], [2.777, 8.067, 23.178], [5.106, 9.63, 19.909], [8.191, 6.047, 19.227], [9.284, 8.066, 21.593], [10.185, 7.918, 17.638], [2.773, 1.066, 23.175], [6.552, 1.069, 21.789], [9.319, 7.875, 19.446], [0.191, 9.816, 22.073], [5.442, 6.318, 22.077], [3.825, 8.008, 19.538], [6.579, 6.594, 18.205], [9.278, 1.073, 21.59], [1.306, 4.568, 21.788], [9.317, 9.82, 23.541], [9.315, 2.821, 23.543], [5.04, 8.039, 17.767], [9.319, 6.318, 23.548], [5.771, 4.682, 17.896], [5.356, 6.392, 19.947], [9.252, 1.253, 19.42], [3.307, 1.998, 17.019], [6.556, 4.569, 21.787], [8.525, 0.844, 14.761], [7.493, 8.493, 18.786], [2.346, 8.893, 18.638], [4.027, 1.068, 21.593], [6.878, 6.318, 23.606], [4.068, 9.819, 23.55], [10.19, 9.816, 19.76], [7.305, 8.202, 14.946], [8.023, 1.068, 23.174], [6.8, 9.108, 13.209], [4.068, 6.316, 23.546], [8.027, 8.067, 23.177], [1.311, 8.067, 21.787], [2.774, 4.566, 23.177], [6.875, 2.82, 23.604], [6.558, 8.066, 21.789], [5.438, 2.819, 22.076], [6.877, 9.817, 23.603], [6.103, 9.88, 18.252], [6.331, 0.794, 11.552], [5.439, 9.817, 22.078], [7.296, 0.846, 18.997], [2.516, 0.724, 13.487], [0.188, 2.818, 22.074], [9.81, 0.809, 17.58], [8.025, 4.568, 23.176], [1.302, 1.067, 21.786], [6.439, 2.651, 18.313], [0.19, 6.319, 22.077], [10.175, 4.864, 17.451], [4.188, 4.677, 19.417], [4.033, 8.073, 21.596], [4.065, 2.818, 23.545], [0.985, 6.361, 15.263], [9.522, 2.856, 16.094], [6.778, 9.918, 16.129], [4.61, 10.332, 12.926], [7.067, 2.292, 16.288], [4.054, 5.506, 13.712], [1.89, 6.352, 13.11], [7.888, 9.214, 11.305], [5.39, 3.739, 14.62], [3.25, 3.572, 18.06], [8.208, 5.039, 12.774], [2.616, 7.256, 16.656], [5.031, 1.162, 17.615], [8.928, 4.82, 15.023], [0.192, 10.123, 14.136], [4.175, 8.063, 13.337], [0.606, 2.146, 14.469], [9.188, 8.055, 14.694]]}, "run_times": ["melt and quench of 2 cells with the learned potential PET-MAD, 64 runs (162 atoms): 2,197 to 5,242 s each on 4 vCPUs (AMD EPYC, Intel Xeon).", "r²SCAN relaxation, 128 runs (162 atoms): 117 to 1,333 s each on 16 vCPUs (AMD EPYC, Intel Xeon).", "HSE06 single point, 4 runs (162 atoms): 443 to 691 s each on 16 vCPUs (AMD EPYC)."]}